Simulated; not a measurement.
{"fragment": "H2", "formula": "H2", "covered_by": "H*, 24 in the cell, or 17.6 a nm²", "face": "C54-TiSi₂(111)", "about": "Part of a network of reactions for the thermal atomic layer deposition of TiSi2 on itself. The slab was cut from the crystal at rev-vdW-DF2's lattice (a = 4.805, b = 8.267, c = 8.541 Å), and is 6.9 Å thick, with its lowest 42% of atoms held and Si outermost. In rev-vdW-DF2 it had the lowest surface energy of 26 endings of 9 low-index faces that aren't polar, each in its smallest cell, at chemical potentials midway between those of the film's equilibria with its two neighbouring solids. In rev-vdW-DF2's tests of this slab with Cl, CO and an adatom, a finer k-mesh than the energies' moved an energy of adsorption by up to 0.01 eV (1.1%), a wider cell (where the site was the same) by 0.006 eV (0.5%), and more held layers by 0.04 eV (3.5%), where the percentages are of those energies' mean size. The film is taken to be this form of the crystal, though it may grow in another, or be amorphous.", "method": "Plane-wave PAW DFT in our DFT code. rev-vdW-DF2 made the structures and vibrations, from starts that learned potentials proposed, and r²SCAN+rVV10, optB88-vdW and RPBE are single points on those structures. optB88-vdW is close kin to rev-vdW-DF2, so their agreement shows little. RPBE has no dispersion, so it binds large fragments too weakly, to the slab and to each other. A star marks what is adsorbed. Energies are electronic, with no zero-point energy unless they say so. PET-MAD ran with D3 dispersion. The slab is Ti24Si48, with its lowest 30 atoms held, in a cell of 1.36 nm² by 25 Å, with a dipole correction. Its k-mesh is 2×2 shifted for structures and 3×3 for energies, which are extrapolated from a Gaussian smearing of 0.2 eV. Each energy had a search for lower electronic states. rev-vdW-DF2's also tested for a magnet, and the other methods have spin only where it found one. In a bond or a structure the slab's atoms are marked (s) and the layer's (l), and z is from the slab's highest atom under the layer alone. Atoms count as bonded within 1.22 times the sum of their covalent radii plus 0.1 Å, and hollows of different stacking aren't told apart. Wavenumbers are with the slab held still, so by the reduced mass the stretch of a bond to one of its atoms is too low, by up to about half where that atom is much the lighter. The layer is held still too, so the stretch of a heavy atom's bond to one of its light atoms can be several times too low. The layer's copies are spectators, and whatever the equation names is added to them. Every structure has that same count, which stay whole on the slab but are arranged anew, and its energy is taken against the layer alone, as its own search arranged it, which needn't be the lowest way. What is added can squeeze the spectators into the rest of a small cell, which can cost more than on a wide face at this coverage. Only a metal atom that is added, bare or in a complex, may bond to spectators, and not if one of its ligands is their like. Any other bond to one counts as another species, and so as another step. Whether such a layer would form, or last at a process's temperature, isn't tested here.", "the_layer_alone_in_rev-vdW-DF2": {"copies_by_their_bonds": {"H to 1 Si and 1 Ti": 13, "H to 1 Si": 8, "H to 2 Ti": 2, "H to 1 Si and 2 Ti": 1}, "it_rebuilds_the_face": "It moves atoms of the slab by up to about 1.5 Å."}, "known_errors": ["Against 9 binding energies of H, O and small molecules on Ru, Rh and Ir, derived from measurements, the mean absolute error was 0.33 eV (29% of the mean size) in rev-vdW-DF2, 0.49 (43%) in r²SCAN+rVV10, 0.33 (29%) in optB88-vdW and 0.29 (25%) in RPBE. In rev-vdW-DF2, all of them were too strong. RPBE's error is mostly that of NH₃ and two alkanes, which it binds too weakly or not at all. In rev-vdW-DF2, 7 differences between them of over 0.2 eV (0.61 on average) were 25% off, and 100% had the right sign. So rev-vdW-DF2 missed our pass mark (0.2 eV and 25%, with differences under 50% off and 85% right in sign). Trends between faces are barely tested. No measured case had a halogen, a precursor or a large ligand, or was on Mo or a compound.", "That check is of clean faces. Among spectators only two values were checked, water's binding among O on Ru and CO's barrier to burning among O on Rh (with 0.44 of a layer, against the measured 0.5), and the mean absolute error was 0.18 eV (20% of the mean size) in rev-vdW-DF2, 0.33 (37%) in r²SCAN+rVV10, 0.18 (21%) in optB88-vdW and 0.27 (30%) in RPBE. These are too few for a pass.", "A lower arrangement may exist. A fragment that is no step's reactant has seldom had such a start.", "Of 161 random states and tops on covered faces, a search twice as long from another seed found one lower by over 0.1 eV for 29 (18%), by 1.12 eV at most, and only a higher one for 25. It found one for 1 of the 2 that had none.", "In 14 random cases with no spin in the narrower cells, VASP's r²SCAN+rVV10 gave the saddles' heights over their two ends within 0.008 eV of this program's on average (1.0% of their mean size), and 0.04 eV at worst."], "search": "The learned potential PET-MAD relaxed 112 starts, and then 64 changes to the lowest. The starts brought the free molecule down onto the layer or into a hole in it, or took its poses from the clean face, so a lower form may lie behind a barrier. Some were set aside, as one of the slab's atoms left its site (2 starts); it left the surface (1 start). Another learned potential relaxed the lowest again. DFT relaxed 5 of the proposed structures.", "reaction": "H2(g) → H2*", "its_energy_eV": {"covered": {"rev-vdW-DF2": -0.05, "r²SCAN+rVV10": -0.04, "optB88-vdW": -0.07, "RPBE": 0.01, "range": "0.08 eV, of values near zero (0.03 eV without RPBE)", "signs": "too near zero to tell"}, "clean": {"rev-vdW-DF2": -0.05, "r²SCAN+rVV10": -0.05, "optB88-vdW": -0.07, "RPBE": 0.01}}, "rise_from_the_clean_face_eV": {"rev-vdW-DF2": 0.0, "r²SCAN+rVV10": 0.0, "optB88-vdW": 0.0, "RPBE": 0.0, "range": "0.00 eV, of values near zero (0.00 eV without RPBE)", "signs": "too near zero to tell"}, "in_rev-vdW-DF2": {"bonded": "it lies clear of the slab", "bonded_on_the_clean_face": "no bond to the slab", "bonds_to_the_slab_Å": "none, and the nearest contact is 3.98 Å", "own_bonds_Å": {"H1–H2": 0.75}, "bader_charge_e": -0.0, "bader_charges_e": {"H1": -0.0, "H2": -0.0}, "work_function_eV": {"the_layer_alone": 4.68, "with_it": 4.68}, "wavenumbers_cm-1": "72 84 96 120 167 4277", "to_the_nearest_spectators_Å": ["H1–H(l) 2.62", "H1–H(l) 2.85", "H1–H(l) 3.00"], "structure_Å": "H1 0.00 0.00 2.75; H2 0.41 -0.48 3.16; H(l) -0.12 1.39 0.53; H(l) 1.48 -0.13 0.31; H(l) -2.61 0.26 1.29"}, "notes_on_the_results": {"doubts": ["H2*, with the layer, moves an atom of the slab by about 1.48 Å, so it doesn't simply lie on the face as that was cut."]}, "run_times": ["a search for a fragment's layers with the learned potential PET-MAD (104 atoms): 2,263 s on 16 vCPUs (AMD EPYC).", "anneals by molecular dynamics, and relaxations with a learned potential, and not DFT (96 atoms): 98 s on one shared H100.", "relaxations with a learned potential, and not DFT, 2 runs (96 to 98 atoms): 1 s each on one shared H100.", "rev-vdW-DF2 relaxation of a slab in our DFT code, 10 runs (96 to 98 atoms): 48 to 314 s each on 16 vCPUs (AMD EPYC, Intel Xeon).", "rev-vdW-DF2 single point on a slab in our DFT code, with a search for lower electronic states, 4 runs (96 to 98 atoms): 20 to 437 s each on 16 vCPUs (AMD EPYC, Intel Xeon).", "a search for a fragment's poses with the learned potential PET-MAD (74 atoms): 124 s on 16 vCPUs (AMD EPYC).", "a search for a fragment's poses among spectators with the learned potential PET-MAD (98 atoms): 441 s on 16 vCPUs (Intel Xeon).", "r²SCAN+rVV10 single point on a slab in our DFT code, with a search for lower electronic states, 2 runs (96 to 98 atoms): 96 to 171 s each on 16 vCPUs (AMD EPYC, Intel Xeon).", "optB88-vdW single point on a slab in our DFT code, with a search for lower electronic states, 2 runs (96 to 98 atoms): 31 to 32 s each on 16 vCPUs (AMD EPYC, Intel Xeon).", "RPBE single point on a slab in our DFT code, with a search for lower electronic states, 2 runs (96 to 98 atoms): 29 to 43 s each on 16 vCPUs (AMD EPYC, Intel Xeon).", "rev-vdW-DF2 force constants of an adsorbate by finite differences in our DFT code (98 atoms): 154 s on 16 vCPUs (AMD EPYC)."]}